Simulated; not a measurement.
{"formula": "CsInP2O7", "space_group": "P2_1/c", "property": "electronic permittivity and Born charges", "method": {"name": "HSE06 perturbation theory, with the ions held, on the structure from r²SCAN", "program": "dft", "known_error": "In our tests of HSE06 on 19 crystals without moments, the electronic permittivity was typically 2% from the measured one, and at worst 35% too low."}, "notes": ["The indices and the reflectance, at normal incidence, hold well below the gap and above the vibrations, and the polarisability is by Clausius and Mossotti's relation. A single permittivity is a mean over directions, and the single index and the reflectance follow from the mean electronic permittivity. The principal indices are listed lowest first, and the birefringence is their spread.", "Tensors have x along a and y in the plane of a and b, and a Born tensor is that of the atom at its site's listed position, with a row for each direction of the field. An element's sites are numbered in the structure's order.", "The structure's stability wasn't tested in HSE06.", "The remaining notes are on the crystal's structure and ground state.", "The gap in r²SCAN is typically 20 to 30% too narrow, by our tests."], "values": {"electronic_permittivity": 2.56, "refractive_index": 1.6, "principal_refractive_indices": [1.599, 1.6, 1.603], "birefringence": 0.005, "reflectance_below_the_gap": 0.053, "electronic_polarisability_Å3_per_formula_unit": 13.8, "electronic_permittivity_tensor": [[2.57, 0, 0], [0, 2.56, 0], [0, 0, 2.56]], "born_charges_e": [{"site": "Cs", "mean": 1.35, "tensor": [[1.4, -0.01, 0.1], [-0.01, 1.3, 0.09], [0.1, 0.09, 1.36]]}, {"site": "In", "mean": 3.62, "tensor": [[3.34, -0.14, 0.01], [0.2, 3.77, -0.1], [0.1, -0.03, 3.74]]}, {"site": "P1", "mean": 3.55, "tensor": [[3.49, 0.4, 0.09], [0.28, 3.46, 0.12], [-0.59, 0.01, 3.7]]}, {"site": "P2", "mean": 3.55, "tensor": [[3.87, -0.07, -0.31], [-0.39, 3.3, 0.19], [0.2, 0.31, 3.47]]}, {"site": "O1", "mean": -1.76, "tensor": [[-1.91, 0.76, -0.42], [0.72, -1.9, 0.45], [-0.19, 0.32, -1.47]]}, {"site": "O2", "mean": -1.71, "tensor": [[-1.38, -0.18, 0], [-0.05, -2.38, 0.33], [0.04, 0.32, -1.36]]}, {"site": "O3", "mean": -1.71, "tensor": [[-1.07, -0.06, 0.14], [-0.07, -1.12, 0.02], [0.23, 0.08, -2.93]]}, {"site": "O4", "mean": -1.7, "tensor": [[-1.18, -0.03, -0.13], [-0.02, -1.2, -0.19], [-0.41, -0.27, -2.74]]}, {"site": "O5", "mean": -1.75, "tensor": [[-2.7, -0.21, 0.79], [-0.14, -1.15, 0.14], [0.88, 0.13, -1.39]]}, {"site": "O6", "mean": -1.77, "tensor": [[-2.38, -0.77, -0.29], [-0.81, -1.74, -0.14], [-0.28, -0.07, -1.19]]}, {"site": "O7", "mean": -1.68, "tensor": [[-1.48, -0.31, 0.02], [-0.31, -2.34, 0.43], [-0.06, 0.42, -1.21]]}]}, "structure": {"cell": {"a": 7.756, "b": 10.424, "c": 8.648, "beta": 104.6}, "sites": [["Cs", "4e", 0.1944, 0.1968, 0.0443], ["In", "4e", 0.2382, 0.6012, 0.2577], ["P", "4e", 0.1327, 0.593, 0.8299], ["P", "4e", 0.4274, 0.6291, 0.6834], ["O", "4e", 0.0021, 0.0028, 0.2303], ["O", "4e", 0.0852, 0.7283, 0.7657], ["O", "4e", 0.1512, 0.5811, 0.006], ["O", "4e", 0.3193, 0.6009, 0.5156], ["O", "4e", 0.3249, 0.5575, 0.8007], ["O", "4e", 0.3861, 0.0724, 0.7741], ["O", "4e", 0.4419, 0.7291, 0.2272]], "relaxed_in": "r²SCAN", "starting_structure": "a measured one from the Crystallography Open Database"}, "ground_state": {"method": "r²SCAN", "program": "dft", "energy_above_hull_meV_per_atom": 0, "magnetic_order": "none"}, "run_times": {"this_property": ["HSE06 single point (44 atoms, 4 k-points): 25 s on 16 vCPUs (Intel Xeon).", "HSE06 DFPT permittivity and Born charges with their ground state (44 atoms, 4 k-points, further k-points of its own for the field's response): 2.5 min on 16 vCPUs (Intel Xeon).", "Together these used 47 vCPU-minutes."]}}